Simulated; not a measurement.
{"material": "amorphous SiO₂/largely crystalline HfO₂ with an oxide layer of 50% Ac and 50% P", "family": "dipole layers between amorphous silica and largely crystalline hafnia", "design": {"dopant": "P", "codopant": "Ac", "share": 50}, "added_cations_1e14_per_cm2": {"Ac": 3.63, "P": 3.63}, "method": "Learned potentials made this structure. NEP89 quenched the two films, and PET-MAD relaxed them, and then, with every mass set to 25 u, melted the middle of the stack at 5000 K, held it at 3200 K for 4.5 ps, cooled it to 1400 K in 9 ps and then to 100 K, and relaxed it. r²SCAN at 500 eV (PAW, Γ point, dipole correction) then relaxed it for up to 12 steps, towards 0.12 eV/Å. Atoms tagged 0 stayed where the potentials put them, and those tagged 2 moved as one body. The undoped stacks' and crystalline oxides' values were calculated beforehand in the DFT code, with the same PAW files. A threshold shift is the vacuum step of a blank, which is the same stack with a layer of HfO₂, less this stack's. In trials with P alone, no chain of bonds joined the silica to the hafnia in 3 of 16 cells. The shift of such a cell is that of two separate faces with the oxide between them, and not of a bonded gate stack.", "check_against_measurements": "This method missed its check: for six elements, differences between mean shifts were 0.32 V off, where 0.25 was allowed and predicting no change gives 0.44. That supports a large change's direction, and not its size. The other quantities are unchecked. No measured shift was compared for Ac. No measured shift was compared for P.", "limits": "There is no silicon channel, gate metal or fixed charge, and the layer was put at the interface by hand. The potentials have no explicit long-range electrostatics. PET-MAD's energies favour large dipoles more than r²SCAN's do, so it probably exaggerates differences between layers. The slab's free faces can set its gap. The melt's height is fixed by an assumed volume for each oxide, which the added thickness mostly repeats.", "note": "This is one small glass. Its step scatters from glass to glass by 0.6 to 1.2 V, depending on the layer, so only the mean of many is a prediction. A state's shares are as the DFT code divides it among the atoms, and another division would give other shares.", "zero_of_the_shifts": "The blank only adds HfO₂ to HfO₂, which should shift nothing, yet its vacuum step lies 0.26 ± 0.05 V from that of the stack with no layer, for an unknown cause. So the zero of these shifts is unsure by about that much, and those from the blank were mostly more negative than the measured ones.", "threshold_shift_of_all_cells_V": {"mean": -0.328, "standard_error": 0.091, "cells": 127, "mean_from_the_stack_with_no_layer": -0.067}, "r2SCAN": {"vacuum_step_hafnia_less_silica_eV": 1.127, "slab_gap_eV": 2.91, "highest_filled_state_shares": {"Si": 0.0, "O": 0.95, "Hf": 0.05, "P": 0.0, "Ac": 0.0}, "lowest_empty_state_shares": {"Si": 0.34, "O": 0.65, "Hf": 0.0, "P": 0.0, "Ac": 0.01}, "threshold_shift_V": -2.375, "largest_force_left_eV_per_angstrom": 0.098, "dopants": {"Ac": {"effective_coordination_number": 5.26, "oxygen_bond_angstrom": 2.518, "share_of_its_oxygens_on_Si": 0.32, "share_of_its_oxygens_on_Hf": 0.53}, "P": {"effective_coordination_number": 3.92, "oxygen_bond_angstrom": 1.542, "share_of_its_oxygens_on_Si": 0.19, "share_of_its_oxygens_on_Hf": 0.44}}, "Si_O_Si_bridges": 43, "oxygens_on_one_Si": 9, "O_O_bonds": 0}, "structure_from_the_learned_potentials": {"cell_angstrom": [10.5, 10.5, 30.0], "elements": "Si O O O O O O Si O Si O O Si O Si Si O O O O O O O Si O Si Si Si O Si O O Si O Si O O O Si Si O O O O O O Si Si O O O O O O Si Si O O O O O Si Si O O O O Si O Si O Si Hf O O Hf O O Hf Hf Hf O O Hf O O Hf O O O O O O Hf Hf O O Hf O O O O O O O O Hf O O Hf O O Hf Hf O O Hf O O O O O O Hf O Hf O O O Hf O O O Hf Hf Hf Hf O O O O O Hf Hf P O Ac O O Ac O P O O O O O O O P Ac O O P O O O Ac", "tags": "111010101010111010011001010101100011111010010110000111001101001101000001211112221112221121212212111211121112221221221211222121111212212121212222111111111111111111111111", "positions_angstrom": [[8.622, 1.449, 12.511], [2.327, 10.473, 10.652], [3.264, 5.97, 12.622], [4.388, 4.452, 6.017], [2.907, 2.328, 14.78], [7.135, 4.186, 5.95], [2.215, 2.203, 11.727], [8.097, 5.47, 6.326], [7.482, 0.397, 11.94], [2.338, 1.19, 5.762], [6.466, 1.295, 9.742], [5.652, 2.505, 7.395], [5.415, 7.801, 9.603], [7.268, 6.943, 9.533], [3.121, 7.586, 12.867], [0.326, 8.301, 8.387], [8.999, 5.505, 12.529], [5.387, 7.601, 7.995], [7.51, 8.94, 6.928], [6.582, 9.114, 10.199], [5.767, 5.19, 12.888], [2.685, 3.723, 7.73], [7.8, 0.941, 7.519], [0.675, 2.368, 11.081], [9.202, 10.196, 5.373], [6.24, 0.25, 10.939], [0.176, 9.542, 5.704], [6.584, 6.567, 17.431], [9.549, 5.746, 5.625], [3.288, 1.249, 10.895], [2.128, 8.16, 11.732], [5.148, 8.707, 5.733], [6.307, 1.23, 8.166], [0.181, 9.492, 7.319], [2.598, 8.935, 10.374], [8.143, 2.949, 12.237], [9.434, 8.405, 9.265], [5.102, 6.474, 10.531], [7.349, 5.314, 9.025], [5.132, 10.328, 5.99], [6.359, 2.331, 14.25], [1.743, 5.409, 5.79], [5.978, 4.854, 8.231], [10.425, 3.798, 11.262], [0.517, 6.892, 7.596], [3.545, 1.966, 9.46], [4.904, 6.243, 12.14], [0.481, 6.482, 6.022], [0.49, 7.967, 5.237], [2.345, 2.781, 5.304], [3.814, 0.568, 5.444], [4.116, 8.732, 9.934], [1.618, 8.379, 9.277], [10.1, 1.28, 11.775], [2.765, 4.144, 6.159], [6.256, 7.944, 6.664], [7.906, 4.508, 10.28], [6.255, 5.231, 16.568], [8.501, 5.274, 7.901], [4.729, 0.625, 11.472], [6.557, 0.323, 5.327], [7.849, 10.387, 6.258], [8.863, 4.243, 11.593], [8.565, 8.204, 11.705], [1.267, 0.123, 5.132], [0.962, 2.299, 9.464], [5.297, 0.058, 7.615], [2.272, 2.344, 8.475], [1.971, 1.234, 7.345], [5.749, 4.013, 6.841], [7.004, 6.656, 6.046], [8.149, 8.187, 10.206], [9.978, 2.197, 24.433], [7.447, 1.966, 19.042], [10.126, 0.771, 20.604], [0.766, 5.577, 20.635], [0.045, 3.558, 19.684], [3.58, 3.946, 24.859], [2.138, 7.444, 23.338], [4.728, 5.694, 24.425], [3.66, 2.591, 17.86], [1.243, 5.872, 18.71], [6.795, 9.747, 18.76], [9.976, 5.696, 24.441], [5.978, 5.695, 22.84], [6.02, 0.444, 24.807], [1.065, 2.242, 20.712], [4.334, 8.638, 19.829], [8.828, 7.447, 24.868], [2.327, 8.5, 16.706], [8.832, 0.453, 24.867], [2.018, 0.246, 21.262], [8.829, 3.945, 24.863], [4.727, 9.192, 24.431], [0.521, 9.243, 20.737], [0.728, 9.19, 22.856], [1.869, 1.704, 17.008], [0.796, 10.166, 17.094], [3.123, 4.364, 17.266], [0.771, 3.948, 24.806], [7.088, 7.513, 21.169], [6.96, 0.402, 15.839], [1.981, 4.018, 21.275], [3.256, 9.193, 23.044], [1.591, 7.463, 21.065], [4.894, 0.57, 20.762], [6.782, 3.397, 17.757], [8.507, 2.198, 23.044], [0.772, 0.446, 24.806], [7.393, 7.446, 23.334], [1.109, 0.454, 15.149], [3.58, 7.444, 24.858], [9.979, 9.196, 24.443], [6.206, 2.139, 20.686], [8.506, 9.198, 23.056], [3.252, 5.695, 23.042], [3.334, 10.423, 19.704], [0.734, 2.195, 22.85], [8.12, 4.678, 18.506], [9.354, 8.948, 19.808], [0.726, 5.699, 22.854], [3.259, 2.193, 23.049], [6.021, 3.951, 24.806], [8.654, 0.258, 19.328], [3.58, 0.442, 24.862], [6.09, 9.186, 20.66], [6.1, 6.261, 18.957], [7.356, 0.392, 21.156], [2.638, 1.92, 19.481], [7.394, 0.448, 23.339], [5.251, 2.64, 16.641], [8.505, 5.698, 23.053], [6.02, 7.441, 24.802], [7.568, 5.664, 20.317], [7.391, 3.948, 23.334], [5.698, 9.864, 17.017], [4.727, 2.195, 24.438], [7.185, 3.9, 21.198], [5.981, 2.201, 22.855], [5.196, 3.201, 19.202], [0.77, 7.447, 24.816], [5.981, 9.191, 22.849], [2.142, 3.944, 23.333], [2.143, 0.444, 23.335], [9.176, 7.487, 16.214], [10.054, 8.623, 16.727], [4.658, 4.15, 14.827], [4.718, 7.847, 12.685], [0.523, 2.973, 15.325], [10.387, 4.208, 17.426], [8.612, 1.213, 14.142], [7.419, 1.693, 15.102], [3.74, 6.747, 15.679], [4.322, 9.292, 15.43], [10.043, 6.266, 15.865], [2.403, 8.18, 14.199], [9.424, 6.094, 20.497], [4.22, 0.376, 17.888], [7.988, 2.667, 16.172], [1.601, 1.913, 15.43], [3.4, 6.562, 18.294], [8.155, 7.114, 17.322], [5.704, 7.865, 17.053], [3.282, 8.197, 15.554], [9.793, 0.686, 17.751], [1.543, 9.636, 18.94], [8.468, 7.942, 14.936], [10.001, 7.337, 13.264]]}, "structure_after_r2SCAN": {"cell_angstrom": [10.5, 10.5, 30.0], "elements": "Si O O O O O O Si O Si O O Si O Si Si O O O O O O O Si O Si Si Si O Si O O Si O Si O O O Si Si O O O O O O Si Si O O O O O O Si Si O O O O O Si Si O O O O Si O Si O Si Hf O O Hf O O Hf Hf Hf O O Hf O O Hf O O O O O O Hf Hf O O Hf O O O O O O O O Hf O O Hf O O Hf Hf O O Hf O O O O O O Hf O Hf O O O Hf O O O Hf Hf Hf Hf O O O O O Hf Hf P O Ac O O Ac O P O O O O O O O P Ac O O P O O O Ac", "tags": "111010101010111010011001010101100011111010010110000111001101001101000001211112221112221121212212111211121112221221221211222121111212212121212222111111111111111111111111", "positions_angstrom": [[8.68, 1.357, 12.497], [2.352, 10.419, 10.623], [3.336, 5.864, 12.527], [4.388, 4.452, 6.017], [3.253, 1.95, 14.776], [7.135, 4.186, 5.95], [2.209, 2.162, 11.688], [8.097, 5.47, 6.326], [7.507, 0.346, 11.91], [2.338, 1.19, 5.762], [6.475, 1.256, 9.734], [5.652, 2.505, 7.395], [5.432, 7.731, 9.624], [7.294, 6.913, 9.549], [3.285, 7.463, 12.89], [0.326, 8.301, 8.387], [8.957, 5.453, 12.517], [5.387, 7.601, 7.995], [7.51, 8.94, 6.928], [6.587, 9.066, 10.217], [5.838, 4.963, 12.782], [2.685, 3.723, 7.73], [7.8, 0.941, 7.519], [0.672, 2.341, 11.056], [9.202, 10.196, 5.373], [6.253, 0.208, 10.939], [0.176, 9.542, 5.704], [6.971, 6.192, 17.554], [9.549, 5.746, 5.625], [3.287, 1.204, 10.887], [2.237, 8.137, 11.838], [5.148, 8.707, 5.733], [6.307, 1.23, 8.166], [0.181, 9.492, 7.319], [2.608, 8.862, 10.43], [8.184, 2.86, 12.253], [9.394, 8.392, 9.186], [5.143, 6.361, 10.482], [7.356, 5.288, 9.049], [5.132, 10.328, 5.99], [6.632, 2.027, 14.335], [1.743, 5.409, 5.79], [5.978, 4.854, 8.231], [10.417, 3.759, 11.253], [0.517, 6.892, 7.596], [3.54, 1.933, 9.444], [4.98, 6.06, 12.103], [0.481, 6.482, 6.022], [0.49, 7.967, 5.237], [2.345, 2.781, 5.304], [3.814, 0.568, 5.444], [4.111, 8.633, 9.944], [1.566, 8.332, 9.358], [10.118, 1.215, 11.675], [2.765, 4.144, 6.159], [6.256, 7.944, 6.664], [7.914, 4.427, 10.26], [6.655, 4.869, 16.671], [8.501, 5.274, 7.901], [4.739, 0.59, 11.444], [6.557, 0.323, 5.327], [7.849, 10.387, 6.258], [8.85, 4.177, 11.607], [8.696, 8.191, 11.691], [1.267, 0.123, 5.132], [0.959, 2.316, 9.432], [5.297, 0.058, 7.615], [2.272, 2.344, 8.475], [1.971, 1.234, 7.345], [5.749, 4.013, 6.841], [7.004, 6.656, 6.046], [8.188, 8.155, 10.23], [10.402, 1.799, 24.538], [7.854, 1.57, 19.125], [10.556, 0.374, 20.714], [1.169, 5.164, 20.751], [0.468, 3.184, 19.793], [4.004, 3.548, 24.964], [2.561, 7.047, 23.443], [5.152, 5.296, 24.531], [4.068, 2.245, 17.962], [1.663, 5.488, 18.841], [7.224, 9.357, 18.83], [10.4, 5.298, 24.546], [6.402, 5.297, 22.946], [6.444, 0.046, 24.912], [1.48, 1.857, 20.813], [4.756, 8.268, 19.934], [9.252, 7.05, 24.973], [2.754, 8.164, 16.804], [9.255, 0.055, 24.973], [2.452, -0.149, 21.365], [9.253, 3.547, 24.968], [5.151, 8.794, 24.536], [0.953, 8.841, 20.834], [1.151, 8.792, 22.961], [2.329, 1.313, 17.061], [1.222, 9.81, 17.208], [3.527, 3.998, 17.318], [1.195, 3.55, 24.911], [7.506, 7.128, 21.268], [7.311, 0.058, 15.856], [2.406, 3.614, 21.387], [3.679, 8.795, 23.149], [2.021, 7.059, 21.157], [5.33, 0.185, 20.864], [7.172, 3.011, 17.855], [8.931, 1.8, 23.149], [1.195, 0.048, 24.911], [7.817, 7.049, 23.439], [1.453, 0.095, 15.237], [4.004, 7.046, 24.963], [10.402, 8.798, 24.548], [6.634, 1.756, 20.784], [8.93, 8.801, 23.162], [3.676, 5.297, 23.148], [3.767, 10.064, 19.811], [1.158, 1.797, 22.955], [8.497, 4.29, 18.616], [9.781, 8.563, 19.906], [1.15, 5.301, 22.959], [3.682, 1.796, 23.154], [6.445, 3.553, 24.911], [9.084, -0.124, 19.44], [4.004, 0.045, 24.967], [6.521, 8.803, 20.759], [6.481, 5.879, 19.073], [7.791, -0.0, 21.249], [3.035, 1.53, 19.567], [7.818, 0.05, 23.445], [5.63, 2.291, 16.727], [8.929, 5.3, 23.158], [6.444, 7.043, 24.907], [7.974, 5.272, 20.429], [7.815, 3.55, 23.439], [6.117, 9.49, 17.098], [5.15, 1.797, 24.544], [7.617, 3.497, 21.301], [6.404, 1.803, 22.961], [5.608, 2.802, 19.306], [1.194, 7.049, 24.921], [6.405, 8.793, 22.954], [2.566, 3.546, 23.438], [2.567, 0.046, 23.44], [9.501, 7.196, 16.348], [10.457, 8.254, 16.878], [4.958, 3.878, 14.966], [4.882, 7.676, 12.656], [0.915, 2.614, 15.442], [10.808, 3.91, 17.515], [8.853, 0.988, 14.083], [7.708, 1.382, 15.16], [4.087, 6.411, 15.668], [4.725, 8.938, 15.483], [10.299, 5.994, 15.815], [2.689, 7.948, 14.309], [9.829, 5.688, 20.601], [4.666, -0.003, 17.984], [8.338, 2.307, 16.226], [1.986, 1.542, 15.501], [3.809, 6.292, 18.462], [8.548, 6.738, 17.486], [6.074, 7.482, 17.156], [3.663, 7.867, 15.614], [10.237, 0.333, 17.873], [1.984, 9.241, 19.042], [8.7, 7.777, 15.179], [10.087, 7.199, 13.354]]}, "run_times": ["melt and quench of 2 cells with the learned potential PET-MAD, 64 runs (168 atoms): 2,144 to 7,727 s each on 4 vCPUs (AMD EPYC, Intel Xeon).", "r²SCAN relaxation, 127 runs (168 atoms): 392 to 2,006 s each on 16 vCPUs (AMD EPYC, Intel Xeon).", "HSE06 single point, 4 runs (168 atoms): 931 to 1,715 s each on 16 vCPUs (AMD EPYC, Intel Xeon)."]}